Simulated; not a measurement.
{"formula": "CoNb2O6", "space_group": "Pbcn", "property": "Raman spectrum", "method": {"name": "harmonic modes at Γ, from force constants by displacements in r²SCAN+U", "program": "The DFT code, with our own scripts for the modes and their symmetries", "known_error": "In our tests on 11 magnets with a gap, ten of them with a U, half of 62 measured Raman lines were met within 1.2%, and nine in ten within 3.8%."}, "notes": ["Only a few kinds of bond are examined in naming a mode's motion, so it may also stretch others.", "Scattering by magnons is left out.", "The remaining notes are on the crystal's structure and ground state.", "In our tests on oxides, the gap in r²SCAN with a U missed measured ones by 0.5 eV on average, and was about as often too wide as too narrow.", "r²SCAN+U can choose the wrong magnetic order, or give one to a crystal that really has none."], "caution": "The crystal's structure or ground state is in some doubt; see the notes after the results.", "structure": {"cell": {"a": 14.157, "b": 5.744, "c": 5.046}, "sites": [["Co", "4c", 0, 0.1588, 0.25], ["Nb", "8d", 0.1598, 0.3188, 0.7482], ["O", "8d", 0.0789, 0.1188, 0.907], ["O", "8d", 0.0958, 0.3947, 0.425], ["O", "8d", 0.2445, 0.3753, 0.0773]], "relaxed_in": "r²SCAN+U (U = 2.3 eV on Co)", "starting_structure": "a measured one from the Crystallography Open Database"}, "values": {"lines_allowed_by_symmetry": 54, "strongest_line_cm-1": null, "strongest_line_percent_of_area": null, "strongest_line_efficiency_1e-9_per_cm_per_sr": null, "total_efficiency_1e-9_per_cm_per_sr": null, "lines": [{"frequency_cm-1": 73, "symmetry": "B3g", "kinetic_energy_and_motion": "Nb 76%, O 24%"}, {"frequency_cm-1": 79, "symmetry": "Ag", "kinetic_energy_and_motion": "Nb 75%, O 25%"}, {"frequency_cm-1": 127, "symmetry": "B2g", "kinetic_energy_and_motion": "Nb 72%, O 27%"}, {"frequency_cm-1": 138, "symmetry": "B1g", "kinetic_energy_and_motion": "Nb 65%, O 25%"}, {"frequency_cm-1": 140, "symmetry": "B3g", "kinetic_energy_and_motion": "Nb 61%, Co 27%"}, {"frequency_cm-1": 144, "symmetry": "B2g", "kinetic_energy_and_motion": "Nb 52%, Co 30%, O 17%"}, {"frequency_cm-1": 149, "symmetry": "Ag", "kinetic_energy_and_motion": "Co 46%, Nb 40%"}, {"frequency_cm-1": 155, "symmetry": "B1g", "kinetic_energy_and_motion": "Co 81%"}, {"frequency_cm-1": 168, "symmetry": "B3g", "kinetic_energy_and_motion": "Co 64%, Nb 25%"}, {"frequency_cm-1": 181, "symmetry": "B1g", "kinetic_energy_and_motion": "O 48%, Nb 32%, Co 21%"}, {"frequency_cm-1": 190, "symmetry": "B3g", "kinetic_energy_and_motion": "O 59%, Co 36%"}, {"frequency_cm-1": 194, "symmetry": "B2g", "kinetic_energy_and_motion": "Co 41%, Nb 41%, O 18%"}, {"frequency_cm-1": 203, "symmetry": "B1g", "kinetic_energy_and_motion": "Nb 57%, Co 29%"}, {"frequency_cm-1": 209, "symmetry": "Ag", "kinetic_energy_and_motion": "O 43%, Nb 35%, Co 22%"}, {"frequency_cm-1": 213, "symmetry": "B3g", "kinetic_energy_and_motion": "O 48%, Co 27%, Nb 26%"}, {"frequency_cm-1": 220, "symmetry": "Ag", "kinetic_energy_and_motion": "O 70%, Nb 30%"}, {"frequency_cm-1": 239, "symmetry": "B1g", "kinetic_energy_and_motion": "Nb 62%, O 30%"}, {"frequency_cm-1": 244, "symmetry": "Ag", "kinetic_energy_and_motion": "O 48%, Nb 28%, Co 24%"}, {"frequency_cm-1": 251, "symmetry": "B2g", "kinetic_energy_and_motion": "Nb 57%, O 25%, Co 18%"}, {"frequency_cm-1": 265, "symmetry": "B2g", "kinetic_energy_and_motion": "O 76%, Nb 22%"}, {"frequency_cm-1": 266, "symmetry": "B3g", "kinetic_energy_and_motion": "O 99%"}, {"frequency_cm-1": 271, "symmetry": "B1g", "kinetic_energy_and_motion": "O 47%, Co 36%, Nb 17%"}, {"frequency_cm-1": 288, "symmetry": "B3g", "kinetic_energy_and_motion": "Co 39%, O 34%, Nb 27%"}, {"frequency_cm-1": 289, "symmetry": "Ag", "kinetic_energy_and_motion": "O 71%, Nb 28%"}, {"frequency_cm-1": 290, "symmetry": "B2g", "kinetic_energy_and_motion": "O 95%"}, {"frequency_cm-1": 303, "symmetry": "Ag", "kinetic_energy_and_motion": "O 81%, Nb 16%"}, {"frequency_cm-1": 305, "symmetry": "B1g", "kinetic_energy_and_motion": "O 98%"}, {"frequency_cm-1": 315, "symmetry": "B2g", "kinetic_energy_and_motion": "O 89%"}, {"frequency_cm-1": 330, "symmetry": "B1g", "kinetic_energy_and_motion": "O 72%"}, {"frequency_cm-1": 341, "symmetry": "Ag", "kinetic_energy_and_motion": "O 96%"}, {"frequency_cm-1": 345, "symmetry": "B3g", "kinetic_energy_and_motion": "O 73%, Nb 25%"}, {"frequency_cm-1": 366, "symmetry": "B3g", "kinetic_energy_and_motion": "O 94%"}, {"frequency_cm-1": 391, "symmetry": "B1g", "kinetic_energy_and_motion": "O 92%"}, {"frequency_cm-1": 392, "symmetry": "B2g", "kinetic_energy_and_motion": "O 99%"}, {"frequency_cm-1": 401, "symmetry": "Ag", "kinetic_energy_and_motion": "O 83%, Nb 17%"}, {"frequency_cm-1": 417, "symmetry": "B3g", "kinetic_energy_and_motion": "O 77%, Nb 22%; stretches Nb–O"}, {"frequency_cm-1": 435, "symmetry": "B1g", "kinetic_energy_and_motion": "O 100%"}, {"frequency_cm-1": 449, "symmetry": "B3g", "kinetic_energy_and_motion": "O 92%"}, {"frequency_cm-1": 456, "symmetry": "B2g", "kinetic_energy_and_motion": "O 92%; stretches Nb–O"}, {"frequency_cm-1": 474, "symmetry": "Ag", "kinetic_energy_and_motion": "O 98%; stretches Nb–O"}, {"frequency_cm-1": 483, "symmetry": "B1g", "kinetic_energy_and_motion": "O 92%; stretches Nb–O"}, {"frequency_cm-1": 485, "symmetry": "B2g", "kinetic_energy_and_motion": "O 97%; stretches Nb–O"}, {"frequency_cm-1": 518, "symmetry": "Ag", "kinetic_energy_and_motion": "O 96%; stretches Nb–O"}, {"frequency_cm-1": 558, "symmetry": "B1g", "kinetic_energy_and_motion": "O 94%; stretches Nb–O"}, {"frequency_cm-1": 587, "symmetry": "B3g", "kinetic_energy_and_motion": "O 97%; stretches Nb–O"}, {"frequency_cm-1": 621, "symmetry": "B2g", "kinetic_energy_and_motion": "O 87%; stretches Nb–O"}, {"frequency_cm-1": 636, "symmetry": "Ag", "kinetic_energy_and_motion": "O 86%; stretches Nb–O"}, {"frequency_cm-1": 670, "symmetry": "B1g", "kinetic_energy_and_motion": "O 89%; stretches Nb–O"}, {"frequency_cm-1": 702, "symmetry": "B3g", "kinetic_energy_and_motion": "O 86%; stretches Nb–O"}, {"frequency_cm-1": 812, "symmetry": "B1g", "kinetic_energy_and_motion": "O 95%; stretches Nb–O"}, {"frequency_cm-1": 818, "symmetry": "B2g", "kinetic_energy_and_motion": "O 91%; stretches Nb–O"}, {"frequency_cm-1": 820, "symmetry": "B3g", "kinetic_energy_and_motion": "O 96%; stretches Nb–O"}, {"frequency_cm-1": 872, "symmetry": "Ag", "kinetic_energy_and_motion": "O 88%; stretches Nb–O"}, {"frequency_cm-1": 875, "symmetry": "B2g", "kinetic_energy_and_motion": "O 87%; stretches Nb–O"}], "optical_modes_by_where_symmetry_allows_them": {"Raman": "13Ag + 14B1g + 13B2g + 14B3g", "infrared": "13B1u + 12B2u + 13B3u", "neither Raman nor infrared": "13Au"}}, "ground_state": {"method": "r²SCAN+U", "program": "dft", "energy_above_hull_meV_per_atom": 0, "magnetic_order": "ferromagnetic", "kind_of_order_is_decided_in_this_method": false}, "notes_on_the_results": {"notes": ["The lines' areas aren't calculated. The DFT code gives a magnet's only in a GGA, and in PBEsol without a U this one has no gap, or almost none.", "A separate calculation of its harmonic spectrum, by frozen waves, found no imaginary mode at its own wavevectors.", "The remaining notes are on the crystal's structure and ground state.", "The magnetic order is undecided, since the lowest states are too close to rank with confidence.", "The gap depends on the order: in r²SCAN+U and on the same k-points, another state, with opposed spins and no net moment, has a gap that is 0.14 eV wider."]}, "run_times": {"this_property": ["r²SCAN+U finite-difference Γ-point phonons with their ground state (36 atoms, 40 k-points, spin-polarised): 58 min on 16 vCPUs (Intel Xeon).", "PBEsol single point (36 atoms, 24 k-points, spin-polarised): 28 s on 4 vCPUs (AMD EPYC).", "Together these used 15 vCPU-hours."]}}